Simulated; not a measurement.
{"material": "Cu(001) on Pt₂Si(100) (ThH₂ structure)", "family": "metal films on silicides and a germanide", "design": {"metal": "Cu(001)", "substrate": "Pt2Si(100)"}, "interface": "Cu(001) on Pt₂Si(100) (ThH₂ structure)", "metal_structure": "fcc", "model": "A clean film on a clean face, at 0 K. It is strained to a common cell with at least six of its atoms to a layer, and never to a smaller one or a multiple of that, even where the two lattices match, so it usually meets the face at many different sites. The work of adhesion is the work to part them, or twice the metal's surface energy if that is less. The contact angle follows from it by the Young–Dupré equation.", "method": "r²SCAN+rVV10 with PAW at 450 eV, in the DFT code. The learned potential PET-MAD searched for the face's reconstruction and the film's placing, and DFT relaxed the lowest that it found, with the ceramic's lower half held and the film's outer layers rigid. There is no dipole correction. Each material's crystal and surface energy, and an insulator's band edges, were calculated once beforehand, and aren't among this design's timed runs.", "check_against_measurements": {"summary": "No measurement of wetting was found for these crystals, so the values are unchecked. On insulating oxides and halides, the same method's changes were 0.73 J/m² off, against 0.84 for predicting none.", "properties": {}}, "work_of_adhesion_J_per_m2": 3.15, "work_to_part_J_per_m2": 3.15, "work_to_part_before_sides_relax_J_per_m2": 3.39, "work_to_part_by_PET_MAD_J_per_m2": 2.6, "given_back_as_sides_relax_J_per_m2": {"film": 0.14, "ceramic": 0.1}, "contact_angle_degrees": 56, "metal_surface_energy_J_per_m2": 2.02, "ceramic_surface_energy_mean_of_both_faces_J_per_m2": 2.01, "first_layer_above_highest_ceramic_atom_angstrom": 2.05, "first_layer_to_nearest_ceramic_atom": {"Cu–Pt": {"least_angstrom": 2.43, "mean_angstrom": 2.58, "film_atoms": 15, "film_atoms_near_the_least": 14, "near_means_within_angstrom": 0.35}, "Cu–Si": {"least_angstrom": 2.4, "mean_angstrom": 2.92, "film_atoms": 15, "film_atoms_near_the_least": 8, "near_means_within_angstrom": 0.35}}, "in_the_top_angstrom_of_a_cell_of_the_bare_face": "1 Si and 2 Pt", "area_angstrom2": 93.4, "film_principal_strains": [-0.0065, -0.0117], "angle_as_laid_between_film_shortest_in_plane_bond_and_face_shortest_repeat_degrees": 18.5, "k_mesh": [4, 2, 1], "crystals": ["Pt₂Si is indexed in I4/mmm, with a = 3.935 Å, c = 5.933 Å, as DFT relaxed it. It started from the Crystallography Open Database's entry 1539010, which PET-MAD relaxed first."], "structure_relaxed_by_PET_MAD": {"cell_angstrom": [[-7.869, 0.0, 0.0], [-3.935, -11.866, 0.0], [0.0, 0.0, 26.589]], "elements": ["Pt", "Pt", "Pt", "Pt", "Pt", "Pt", "Pt", "Pt", "Si", "Si", "Si", "Si", "Pt", "Pt", "Pt", "Pt", "Pt", "Pt", "Pt", "Pt", "Si", "Si", "Si", "Si", "Pt", "Pt", "Pt", "Pt", "Pt", "Pt", "Pt", "Pt", "Si", "Si", "Si", "Si", "Pt", "Pt", "Pt", "Pt", "Pt", "Pt", "Pt", "Pt", "Si", "Si", "Si", "Si", "Pt", "Pt", "Pt", "Pt", "Pt", "Pt", "Pt", "Pt", "Si", "Si", "Si", "Si", "Cu", "Cu", "Cu", "Cu", "Cu", "Cu", "Cu", "Cu", "Cu", "Cu", "Cu", "Cu", "Cu", "Cu", "Cu", "Cu", "Cu", "Cu", "Cu", "Cu", "Cu", "Cu", "Cu", "Cu", "Cu", "Cu", "Cu", "Cu", "Cu", "Cu", "Cu", "Cu", "Cu", "Cu", "Cu", "Cu", "Cu", "Cu", "Cu", "Cu", "Cu", "Cu", "Cu", "Cu", "Cu", "Cu", "Cu", "Cu", "Cu", "Cu", "Cu", "Cu", "Cu", "Cu", "Cu", "Cu", "Cu", "Cu", "Cu", "Cu"], "positions_angstrom": [[-5.905, -1.385, 5.615], [-1.97, -1.385, 5.615], [-5.905, -7.318, 5.615], [-9.839, -7.318, 5.615], [-5.905, -4.554, 5.616], [-1.97, -4.554, 5.616], [-5.905, -10.486, 5.616], [-9.839, -10.486, 5.616], [-7.872, -5.935, 5.5], [-3.938, -5.935, 5.5], [-3.938, -0.002, 5.5], [-0.003, -0.002, 5.5], [-7.871, -4.438, 7.544], [-3.936, -4.438, 7.544], [-7.871, -10.371, 7.544], [-3.936, -10.371, 7.544], [-7.871, -1.497, 7.544], [-3.936, -1.497, 7.544], [-7.871, -7.43, 7.544], [-3.936, -7.43, 7.544], [-5.904, -2.967, 7.466], [-1.969, -2.967, 7.466], [-5.904, -8.9, 7.466], [-9.838, -8.9, 7.466], [-5.902, -1.483, 9.503], [-1.967, -1.483, 9.503], [-5.902, -7.416, 9.503], [-9.836, -7.416, 9.503], [-5.902, -4.45, 9.503], [-1.967, -4.45, 9.503], [-5.902, -10.382, 9.503], [-9.836, -10.382, 9.503], [-7.869, -5.933, 9.503], [-3.935, -5.933, 9.503], [-3.935, 0.0, 9.503], [0.0, 0.0, 9.503], [-7.866, -4.465, 11.471], [-3.922, -4.438, 11.504], [-7.887, -10.362, 11.488], [-3.929, -10.406, 11.459], [-7.882, -1.51, 11.5], [-3.941, -1.465, 11.47], [-7.852, -7.448, 11.475], [-3.939, -7.393, 11.471], [-5.898, -2.964, 11.588], [-1.972, -2.97, 11.552], [-5.877, -8.91, 11.517], [-9.86, -8.893, 11.522], [-5.884, -1.346, 13.461], [-2.065, -1.504, 13.538], [-5.838, -7.542, 13.536], [-9.848, -7.346, 13.456], [-5.918, -4.575, 13.466], [-1.889, -4.436, 13.55], [-5.868, -10.445, 13.463], [-9.936, -10.259, 13.548], [-7.831, -6.029, 13.455], [-3.909, -5.904, 13.504], [-3.97, 0.115, 13.483], [-0.045, -0.05, 13.474], [-9.516, -8.374, 15.695], [-7.32, -7.247, 15.616], [-4.841, -6.539, 15.683], [-10.311, -5.901, 15.657], [-11.014, -11.334, 15.666], [-8.568, -10.644, 15.661], [-6.396, -9.527, 15.709], [-11.897, -8.953, 15.297], [-12.694, -14.41, 15.59], [-10.337, -13.748, 15.817], [-7.92, -13.035, 15.527], [-13.418, -11.964, 15.67], [-7.924, -4.837, 15.542], [-9.472, -16.013, 15.858], [-15.004, -15.343, 15.571], [-11.103, -7.44, 17.436], [-8.764, -6.574, 17.478], [-6.42, -5.764, 17.488], [-3.968, -5.032, 17.499], [-12.638, -10.444, 17.444], [-10.292, -9.785, 17.485], [-7.943, -8.936, 17.512], [-5.586, -8.1, 17.476], [-14.225, -13.68, 17.435], [-11.896, -12.851, 17.489], [-9.462, -12.131, 17.488], [-7.111, -11.311, 17.491], [-13.451, -16.067, 17.436], [-11.14, -15.256, 17.522], [-8.665, -14.482, 17.517], [-9.511, -8.15, 19.309], [-7.15, -7.359, 19.309], [-4.79, -6.568, 19.309], [-10.298, -5.776, 19.309], [-11.085, -11.314, 19.309], [-8.724, -10.523, 19.309], [-6.363, -9.732, 19.309], [-11.872, -8.941, 19.309], [-12.659, -14.478, 19.309], [-10.298, -13.687, 19.309], [-7.937, -12.896, 19.309], [-13.446, -12.105, 19.309], [-7.937, -4.985, 19.309], [-9.511, -16.06, 19.309], [-15.019, -15.269, 19.309], [-11.085, -7.359, 21.09], [-8.724, -6.568, 21.09], [-6.363, -5.776, 21.09], [-4.003, -4.985, 21.09], [-12.659, -10.523, 21.09], [-10.298, -9.732, 21.09], [-7.937, -8.941, 21.09], [-5.576, -8.15, 21.09], [-14.232, -13.687, 21.09], [-11.872, -12.896, 21.09], [-9.511, -12.105, 21.09], [-7.15, -11.314, 21.09], [-13.446, -16.06, 21.09], [-11.085, -15.269, 21.09], [-8.724, -14.478, 21.09]]}, "structure_relaxed_by_DFT": {"cell_angstrom": [[-7.869, 0.0, 0.0], [-3.935, -11.866, 0.0], [0.0, 0.0, 26.589]], "elements": ["Pt", "Pt", "Pt", "Pt", "Pt", "Pt", "Pt", "Pt", "Si", "Si", "Si", "Si", "Pt", "Pt", "Pt", "Pt", "Pt", "Pt", "Pt", "Pt", "Si", "Si", "Si", "Si", "Pt", "Pt", "Pt", "Pt", "Pt", "Pt", "Pt", "Pt", "Si", "Si", "Si", "Si", "Pt", "Pt", "Pt", "Pt", "Pt", "Pt", "Pt", "Pt", "Si", "Si", "Si", "Si", "Pt", "Pt", "Pt", "Pt", "Pt", "Pt", "Pt", "Pt", "Si", "Si", "Si", "Si", "Cu", "Cu", "Cu", "Cu", "Cu", "Cu", "Cu", "Cu", "Cu", "Cu", "Cu", "Cu", "Cu", "Cu", "Cu", "Cu", "Cu", "Cu", "Cu", "Cu", "Cu", "Cu", "Cu", "Cu", "Cu", "Cu", "Cu", "Cu", "Cu", "Cu", "Cu", "Cu", "Cu", "Cu", "Cu", "Cu", "Cu", "Cu", "Cu", "Cu", "Cu", "Cu", "Cu", "Cu", "Cu", "Cu", "Cu", "Cu", "Cu", "Cu", "Cu", "Cu", "Cu", "Cu", "Cu", "Cu", "Cu", "Cu", "Cu", "Cu"], "positions_angstrom": [[-5.905, -1.385, 5.615], [-1.97, -1.385, 5.615], [-5.905, -7.318, 5.615], [-9.839, -7.318, 5.615], [-5.905, -4.554, 5.616], [-1.97, -4.554, 5.616], [-5.905, -10.486, 5.616], [-9.839, -10.486, 5.616], [-7.872, -5.935, 5.5], [-3.938, -5.935, 5.5], [-3.938, -0.002, 5.5], [-0.003, -0.002, 5.5], [-7.871, -4.438, 7.544], [-3.936, -4.438, 7.544], [-7.871, -10.371, 7.544], [-3.936, -10.371, 7.544], [-7.871, -1.497, 7.544], [-3.936, -1.497, 7.544], [-7.871, -7.43, 7.544], [-3.936, -7.43, 7.544], [-5.904, -2.967, 7.466], [-1.969, -2.967, 7.466], [-5.904, -8.9, 7.466], [-9.838, -8.9, 7.466], [-5.902, -1.483, 9.503], [-1.967, -1.483, 9.503], [-5.902, -7.416, 9.503], [-9.836, -7.416, 9.503], [-5.902, -4.45, 9.503], [-1.967, -4.45, 9.503], [-5.902, -10.382, 9.503], [-9.836, -10.382, 9.503], [-7.869, -5.933, 9.503], [-3.935, -5.933, 9.503], [-3.935, 0.0, 9.503], [0.0, 0.0, 9.503], [-7.868, -4.449, 11.454], [-3.923, -4.438, 11.493], [-7.891, -10.357, 11.469], [-3.927, -10.391, 11.456], [-7.887, -1.509, 11.485], [-3.943, -1.481, 11.454], [-7.854, -7.456, 11.455], [-3.945, -7.408, 11.464], [-5.901, -2.967, 11.576], [-1.975, -2.972, 11.525], [-5.882, -8.918, 11.497], [-9.861, -8.888, 11.502], [-5.875, -1.339, 13.422], [-2.072, -1.505, 13.503], [-5.852, -7.537, 13.5], [-9.846, -7.331, 13.421], [-5.934, -4.594, 13.424], [-1.883, -4.434, 13.515], [-5.875, -10.465, 13.429], [-9.924, -10.268, 13.511], [-7.838, -6.029, 13.395], [-3.91, -5.897, 13.46], [-3.968, 0.107, 13.426], [-0.044, -0.059, 13.435], [-9.507, -8.367, 15.634], [-7.317, -7.25, 15.55], [-4.83, -6.54, 15.616], [-10.29, -5.9, 15.611], [-11.02, -11.325, 15.604], [-8.557, -10.635, 15.594], [-6.387, -9.522, 15.644], [-11.884, -8.951, 15.171], [-12.693, -14.405, 15.526], [-10.346, -13.741, 15.747], [-7.924, -13.05, 15.451], [-13.433, -11.965, 15.623], [-7.917, -4.824, 15.464], [-9.46, -16.006, 15.78], [-14.992, -15.349, 15.513], [-11.101, -7.438, 17.366], [-8.748, -6.575, 17.405], [-6.414, -5.756, 17.407], [-3.964, -5.025, 17.429], [-12.633, -10.438, 17.369], [-10.288, -9.781, 17.402], [-7.937, -8.936, 17.439], [-5.584, -8.097, 17.394], [-14.233, -13.682, 17.359], [-11.898, -12.853, 17.421], [-9.46, -12.131, 17.407], [-7.117, -11.309, 17.418], [-13.437, -16.064, 17.36], [-11.132, -15.254, 17.44], [-8.668, -14.481, 17.435], [-9.508, -8.149, 19.222], [-7.147, -7.358, 19.222], [-4.787, -6.566, 19.222], [-10.295, -5.775, 19.222], [-11.082, -11.313, 19.222], [-8.721, -10.522, 19.222], [-6.36, -9.731, 19.222], [-11.869, -8.94, 19.222], [-12.656, -14.477, 19.222], [-10.295, -13.686, 19.222], [-7.934, -12.895, 19.222], [-13.443, -12.104, 19.222], [-7.934, -4.984, 19.222], [-9.508, -16.059, 19.222], [-15.017, -15.268, 19.222], [-11.082, -7.358, 21.002], [-8.721, -6.566, 21.002], [-6.361, -5.775, 21.002], [-4.0, -4.984, 21.002], [-12.656, -10.522, 21.002], [-10.295, -9.731, 21.002], [-7.934, -8.94, 21.002], [-5.574, -8.148, 21.002], [-14.23, -13.686, 21.002], [-11.869, -12.895, 21.002], [-9.508, -12.104, 21.002], [-7.148, -11.313, 21.002], [-13.443, -16.059, 21.002], [-11.082, -15.268, 21.002], [-8.721, -14.477, 21.002]]}, "run_times": ["search of a film's placings with PET-MAD (120 atoms): 96 s on 16 vCPUs (AMD EPYC).", "r²SCAN+rVV10 relaxation of a slab, 5 runs (60 to 120 atoms): 34 to 623 s each on 16 vCPUs (AMD EPYC, Intel Xeon)."]}